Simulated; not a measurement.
{"formula": "Co6Ni3Ir", "space_group": "P2_1/m", "property": "plasma frequency and Fermi velocity", "method": {"name": "r²SCAN", "program": "The DFT code and BoltzTraP2 26.3.1", "known_error": "In our tests on 28 metals, its plasma frequencies missed the measured ones by 13% in the median and were mostly too high, most of all in the magnets Fe and FeSn, at 1.7 and 2.6 times the measured."}, "notes": ["BoltzTraP2 interpolated the bands from 5312 irreducible k-points. The sums over the Fermi surface are at 300 K, without spin–orbit coupling. The plasma frequency is Drude's, unscreened. All electrons are taken to have one mean free path λ, which isn't calculated. Correlations that make electrons heavier are left out.", "These are the figures of the magnetic order that is given, and can change much with that order.", "The remaining notes are on the crystal's structure and ground state.", "r²SCAN puts the magnetic metals Cr, Fe and Co too low in energy beside many of their compounds, so one that has been made can seem unstable, most of all where that element is among its competing phases.", "The magnetic orders were compared without spin–orbit coupling, which is strong on Ir, and can change which is lowest.", "r²SCAN can give a metal moments that are too large, or that the real one lacks, and can choose the wrong order."], "structure": {"cell": {"a": 6.646, "b": 4.057, "c": 8.727, "beta": 109.65}, "sites": [["Co", "2e", 0.0054, 0.25, 0.415], ["Co", "2e", 0.1971, 0.25, 0.2184], ["Co", "2e", 0.4065, 0.25, 0.0237], ["Co", "2e", 0.5936, 0.25, 0.321], ["Co", "2e", 0.7992, 0.25, 0.1093], ["Co", "2e", 0.7964, 0.25, 0.6167], ["Ni", "2e", 0.4052, 0.25, 0.518], ["Ni", "2e", 0.6077, 0.25, 0.8164], ["Ni", "2e", 0.9977, 0.25, 0.9198], ["Ir", "2e", 0.2054, 0.25, 0.7203]], "relaxed_in": "r²SCAN", "starting_structure": "a calculated one from the Alexandria database"}, "values": {"plasma_frequency_eV": 4.11, "rms_fermi_velocity_1e5_m_per_s": 3.46, "resistivity_times_mean_free_path_1e-16_ohm_m2": 13.9, "lowest_plasma_frequency_eV": 3.71, "highest_plasma_frequency_eV": 4.43, "resistivity_times_mean_free_path_along_best_axis_1e-16_ohm_m2": 12.1, "resistivity_times_mean_free_path_along_worst_axis_1e-16_ohm_m2": 17.0, "spin_polarisation_of_current_percent": 69}, "ground_state": {"method": "r²SCAN", "program": "dft", "energy_above_hull_meV_per_atom": 10, "magnetic_order": "ferromagnetic"}, "notes_on_the_results": {"notes": ["The plasma frequency is 4.43 eV at 11° from [10−1], 4.16 along b and 3.71 at 6° from [101], with a root mean square of 4.11.", "The resistivity times λ is 12.1 × 10⁻¹⁶ Ω m² at 20° from [10−1], 13.3 along b and 17.0 at 3° from [101], with a harmonic mean of 13.9.", "The mean plasma frequency is 3.78 eV for the majority spin and 1.62 eV for the minority spin, which add in squares. In these sums the two spins have 0.14 and 0.46 states per eV and atom, with root-mean-square velocities of 6.69 and 1.55 × 10⁵ m/s. With one relaxation time, the current's spin polarisation is 69%, in favour of the majority spin."]}, "run_times": {"this_property": ["r²SCAN single point with band energies, 52 runs (20 atoms, 384 k-points, spin-polarised): from 59 s (bands at 135 k-points) to 3.4 min (bands at 197 k-points) on 16 vCPUs, summing to 1.9 h.", "BoltzTraP2, band interpolation and Boltzmann transport, 4 runs (20 atoms, 25 bands): from 12 s (95 irreducible k-points) to 35 s (1,911 irreducible k-points) on 4 vCPUs (AMD EPYC), summing to 77 s.", "BoltzTraP2, band interpolation and Boltzmann transport (20 atoms, 25 bands, 5,312 irreducible k-points): 74 s on 32 vCPUs (AMD EPYC).", "Together these used 30 vCPU-hours."]}}